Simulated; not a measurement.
{"formula": "BaMgPt2Si2", "space_group": "P-3m1", "property": "plasma frequency and Fermi velocity", "method": {"name": "r²SCAN", "program": "The DFT code and BoltzTraP2 26.3.1", "known_error": "In our tests on 28 metals, its plasma frequencies missed the measured ones by 13% in the median and were mostly too high, most of all in the magnets Fe and FeSn, at 1.7 and 2.6 times the measured."}, "notes": ["BoltzTraP2 interpolated the bands from 564 irreducible k-points. The sums over the Fermi surface are at 300 K, without spin–orbit coupling. The plasma frequency is Drude's, unscreened. All electrons are taken to have one mean free path λ, which isn't calculated. Correlations that make electrons heavier are left out."], "values": {"plasma_frequency_eV": 5.3, "rms_fermi_velocity_1e5_m_per_s": 7.28, "resistivity_times_mean_free_path_1e-16_ohm_m2": 14.0, "lowest_plasma_frequency_eV": 1.08, "highest_plasma_frequency_eV": 6.44, "resistivity_times_mean_free_path_along_best_axis_1e-16_ohm_m2": 9.56, "resistivity_times_mean_free_path_along_worst_axis_1e-16_ohm_m2": 192}, "structure": {"cell": {"a": 4.277, "c": 7.752}, "sites": [["Ba", "1a", 0, 0, 0], ["Mg", "1b", 0, 0, 0.5], ["Pt", "2d", "1/3", "2/3", 0.3322], ["Si", "2d", "1/3", "2/3", 0.6781]], "relaxed_in": "r²SCAN", "starting_structure": "a calculated one from the Alexandria database"}, "ground_state": {"method": "r²SCAN", "program": "dft", "energy_above_hull_meV_per_atom": 53, "magnetic_order": "none"}, "notes_on_the_results": {"notes": ["The plasma frequency is 6.44 eV in the ab plane and 1.08 along c, with a root mean square of 5.30. On their own k-mesh, these sums have 0.41 states per eV and atom at the Fermi level.", "The resistivity times λ is 9.56 × 10⁻¹⁶ Ω m² in the ab plane and 192 along c, with a harmonic mean of 14.0."]}, "run_times": {"this_property": ["r²SCAN single point with band energies, 2 runs (6 atoms, 405 k-points): 13 s (bands at 84 k-points) and 16 s (bands at 202 k-points) on 4 vCPUs (AMD EPYC).", "r²SCAN single point with band energies, 3 runs (6 atoms, 405 k-points): from 7 s (bands at 320 k-points) to 9 s (bands at 564 k-points) on 16 vCPUs (AMD EPYC), summing to 23 s.", "BoltzTraP2, band interpolation and Boltzmann transport, 3 runs (6 atoms, 5 bands): from 7 s (564 irreducible k-points) to 8 s (202 irreducible k-points) on 4 vCPUs (AMD EPYC), summing to 23 s.", "Together these used 9.6 vCPU-minutes."]}}